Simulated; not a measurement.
{"formula": "HfZrON2", "space_group": "I4mm", "property": "phonon spectrum", "method": {"name": "harmonic phonons by finite displacements in r²SCAN", "program": "The DFT code for the forces and phonopy 4.13 for the interpolation, with our own scripts for the force constants and sums", "known_error": "In our tests of r²SCAN on insulators without moments, the highest optical frequency at Γ, without any longitudinal shift, was typically 1.3% from the measured one (91 crystals) and the entropy at 298 K 1.2% (62), with nine in ten within about 6 and 4%, but one soft polar mode was 30% too low."}, "notes": ["The force constants are from frozen waves at 10 distinct wavevectors, on a superlattice that is at least 11 Å across.", "The LO–TO splitting is from Born charges and ε∞ found by perturbation theory with r²SCAN.", "The optical frequencies at Γ are without the shift of the longitudinal modes.", "The sums over the modes are given whether or not the crystal survives to each temperature, and leave out anharmonicity and thermal expansion.", "An instability between the calculated wavevectors could be missed, as could a weak one to a uniform strain.", "The Debye temperature is that of a Debye spectrum with the same mean frequency, and can lie far from the usual one, which rests on the sound waves.", "The dispersion's lines are in the reciprocal axes of the conventional cell, and run from Γ up to the wave that doubles the primitive cell. A point with * is interpolated, which is least sure for the lowest branches, and can make a real mode imaginary. At ζ = 0 the longitudinal modes have their shift for that direction.", "Wavevectors q are in the reciprocal axes of the conventional cell.", "The values leave out spin–orbit coupling.", "The remaining notes are on the crystal's structure and ground state.", "The gap in r²SCAN is typically 20 to 30% too narrow, by our tests."], "structure": {"cell": {"a": 4.001, "c": 10.955}, "sites": [["Hf", "2a", 0, 0, 0], ["Zr", "2a", 0, 0, 0.3565], ["O", "2a", 0, 0, 0.1773], ["N", "4b", 0, 0.5, 0.4302]], "relaxed_in": "r²SCAN", "starting_structure": "a calculated one from the Open Quantum Materials Database"}, "values": {"has_imaginary_modes": false, "highest_frequency_cm-1": 943, "optical_frequencies_at_gamma_cm-1": [174, 174, 200, 200, 313, 382, 433, 433, 522, 653, 653, 777], "highest_longitudinal_frequency_at_gamma_cm-1": 943, "frequencies_at_zone_boundary_cm-1": {"q = (0, 0, 1)": [39, 39, 144, 144, 170, 223, 223, 238, 378, 432, 432, 583, 652, 652, 942], "q = (1/2, 0, 1/2)": [66, 119, 162, 169, 200, 204, 269, 299, 416, 437, 564, 575, 644, 726, 826], "q = (1/2, 1/2, 0)": [93, 144, 158, 186, 196, 296, 307, 318, 330, 346, 488, 517, 681, 791, 842]}, "dispersion_cm-1": {"(ζ, 0, 0)": {"ζ = 0": [0, 0, 0, 174, 174, 200, 200, 313, 382, 433, 522, 653, 653, 730, 777], "ζ = 1/4*": [40, 83, 99, 177, 196, 206, 241, 305, 378, 476, 483, 634, 656, 736, 793], "ζ = 1/2": [93, 119, 133, 162, 200, 227, 266, 298, 412, 441, 564, 575, 643, 727, 825], "ζ = 3/4*": [98, 104, 143, 144, 189, 216, 238, 267, 365, 478, 514, 569, 634, 695, 883], "ζ = 1": [39, 39, 144, 144, 170, 223, 223, 238, 378, 432, 432, 583, 652, 652, 942]}, "(ζ, ζ, 0)": {"ζ = 0": [0, 0, 0, 174, 174, 200, 200, 313, 382, 433, 522, 653, 653, 730, 777], "ζ = 1/8*": [25, 33, 94, 181, 186, 207, 218, 310, 347, 463, 501, 635, 662, 742, 786], "ζ = 1/4": [63, 70, 144, 186, 193, 251, 257, 305, 319, 447, 491, 589, 675, 764, 809], "ζ = 3/8*": [85, 122, 153, 184, 197, 287, 294, 310, 330, 375, 498, 534, 680, 784, 833], "ζ = 1/2": [93, 144, 158, 186, 196, 296, 307, 318, 330, 346, 488, 517, 681, 791, 842]}, "(0, 0, ζ)": {"ζ = 0": [0, 0, 0, 174, 174, 200, 200, 313, 382, 433, 433, 568, 653, 653, 943], "ζ = 1/4*": [14, 14, 52, 168, 168, 206, 206, 305, 381, 433, 433, 571, 652, 652, 943], "ζ = 1/2": [26, 26, 102, 157, 157, 214, 214, 285, 380, 433, 433, 576, 652, 652, 942], "ζ = 3/4*": [35, 35, 146, 148, 148, 221, 221, 257, 378, 433, 433, 581, 652, 652, 942], "ζ = 1": [39, 39, 144, 144, 170, 223, 223, 238, 378, 432, 432, 583, 652, 652, 942]}}, "density_of_states": {"bin_width_cm-1": 50, "percent_of_modes": [1, 7, 10, 13, 9, 11, 6, 4, 3, 6, 5, 4, 4, 5, 3, 3, 5, 1, 0]}, "mean_frequency_cm-1": 373, "mean_frequency_by_element_cm-1": {"Hf": 171, "Zr": 246, "O": 372, "N": 537}, "debye_temperature_of_the_mean_frequency_K": 715, "widest_gap_cm-1": 0, "zero_point_energy_meV_per_atom": 69.3, "vibrational_free_energy_meV_per_atom": {"50 K": 69, "100 K": 67, "200 K": 58, "298 K": 41, "600 K": -47, "1000 K": -218}, "vibrational_entropy_J_per_K_mol_atoms": {"50 K": 1.5, "100 K": 5.3, "200 K": 13.3, "298 K": 20.0, "600 K": 34.7, "1000 K": 46.8}, "isochoric_heat_capacity_J_per_K_mol_atoms": {"50 K": 3.2, "100 K": 8.2, "200 K": 14.9, "298 K": 18.6, "600 K": 22.9, "1000 K": 24.1}, "isochoric_specific_heat_at_298_K_J_per_g_K": 0.297, "mean_on_site_force_constant_N_per_m": {"Hf": 428, "Zr": 403, "O": 209, "N": 262}, "rms_displacement_along_one_axis_at_298_K_Å": {"Hf": 0.065, "Zr": 0.066, "O": 0.123, "N": 0.079}, "rms_displacement_along_one_axis_at_0_K_Å": {"Hf": 0.028, "Zr": 0.032, "O": 0.07, "N": 0.052}, "rms_displacement_by_axis_at_298_K_Å": {"Hf": {"c": 0.069, "perpendicular to c": 0.063}, "Zr": {"c": 0.07, "perpendicular to c": 0.064}, "O": {"c": 0.076, "perpendicular to c": 0.141}, "N": {"c": 0.098, "perpendicular to c": 0.067}}}, "ground_state": {"method": "r²SCAN", "program": "dft", "energy_above_hull_meV_per_atom": 50, "magnetic_order": "none"}, "notes_on_the_results": {"notes": ["The zone's boundary is listed only where a wave doubles the cell. The softest mode there has 61% of its kinetic energy on Hf, 28% on Zr and 11% on N, and moves the atoms mostly perpendicular to c.", "The spectrum has no gap wider than 6 cm⁻¹.", "The remaining notes are on the crystal's structure and ground state.", "The crystal's relaxation began in space group Cm with 5 atoms in the primitive cell, and ended within 0.03 Å of the higher symmetry of space group I4mm."]}, "run_times": {"this_property": ["r²SCAN single point, 28 runs: from 11 s (5 atoms, 256 k-points) to 39 s (10 atoms, 128 k-points) on 4 vCPUs (AMD EPYC), summing to 13 min.", "r²SCAN single point, 32 runs (20 atoms, 64 k-points): 9 to 20 s each on 16 vCPUs, summing to 8.8 min.", "r²SCAN DFPT permittivity and Born charges with their ground state (5 atoms, 200 k-points, further k-points of its own for the field's response): 29 s on 4 vCPUs (AMD EPYC).", "phonopy, phonon spectrum and thermal properties from given force constants (5 atoms): 2 s on 4 vCPUs (AMD EPYC).", "phonopy, phonon density of states from given force constants (5 atoms): 2 s on 4 vCPUs (AMD EPYC).", "phonopy, phonon dispersion from given force constants (5 atoms): 2 s on 4 vCPUs (AMD EPYC).", "Together these used 3.2 vCPU-hours."]}}